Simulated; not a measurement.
{"film": "amorphous In₂O₃", "defect": "one added H", "method": "Plane-wave PAW DFT in VASP 6.6.1, with the potentials In_d, Ga_d_GW, Zn, O and H, at 450 eV, in a periodic amorphous cell of about 72 metal atoms, made self-consistent at the one k-point (¼, ¼, ¼). Each run begins with a rough one in PBEsol, which in a charged cell gives a BRMIX warning, as it starts from neutral atoms. Every run is a single point at a structure that r²SCAN relaxed in our DFT code, in a cell that a learned potential had quenched. A defect's structure is a minimum from a search about one site. It needn't be the lowest there, nor its charge the stable one. The cell has one defect for about 100 O, and a uniform background cancels any charge. Its O are matched to the perfect film's by the least movement, which also names any vacant site, and a distance from the defect is from the nearest of that site and its H. r²SCAN and LAK are meta-GGAs, and HSE06 is a screened hybrid. A quadrupole coupling, as NMR sees it, is C_Q = eQV_zz/h, where V_zz is the largest principal value in size of the electric field gradient at the nucleus, with the atoms at rest and no spin. η is that tensor's asymmetry, from 0 to 1, and near 1 the sign of C_Q means little. Q is 2.85783 for ²H, −25.58 for ¹⁷O, 772 for ¹¹⁵In, 107 for ⁷¹Ga and 122 for ⁶⁷Zn, in mb (Pyykkö, Mol. Phys. 116, 1328, 2018), the last good to 8%. The cores are frozen, so their polarisation is left out. The atoms described are any H, any hydroxyl's O, the nearest metal to any H on metal and, where electrons are trapped, the nearby metal or pair of metals whose spheres gain most s electrons in r²SCAN. Beside an H, those must also match the metals that hold the electrons in our DFT code. If that leaves no O or no metal, the most changed one is added, which is that within 4 Å whose 1s level the defect moves most, up or down. In, Ga and Zn count as bonded to O within 2.65, 2.35 and 2.5 Å, and to H within 2.45, 2.2 and 2.25, and H to O within 1.3.", "film's_making": "The film is modelled by 7 cubic, periodic and stoichiometric cells of 180 atoms, with no surface and no hydrogen of their own. A learned potential cooled each from a melt, at 30 K/ps from 1,900 to 700 K, at no pressure. Most compositions were cooled more slowly, but those like this one then tend to crystallise. 5 more of this film's cells were dropped for beginning to crystallise. r²SCAN relaxed the cells to zero pressure, though a cube keeps a shear stress of about 1 GPa, and aged them: it put a vacancy (neutral, and +2) or a proton at each O, or a hydride beside each metal atom, relaxed, undid that and relaxed again, and kept any form that was over 0.04 eV lower with no O–O or metal–metal bond. A wider search can still find lower ones. A sputtered or ALD film isn't made so, and its structure may differ.", "known_errors": "Against PySCF's r²SCAN with all electrons in 11 small molecules, the gradients at In, Ga and Zn were on average 10 to 12% too small with the usual potentials, and 2 to 4% with semicore ones, which free the next s and p shells. With either they were about 4% too small at O, and 3% too large at H. In four cells of amorphous InGaZnO₄, semicore potentials raised In's by 10%, Ga's by 9% and Zn's by 4%. No value here is corrected for that. In five defects' cells with the usual potentials, a cutoff of 600 eV or four k-points moved an element's in r²SCAN by under 1% on average. No larger cell was tried, and no second code has repeated a film.", "lab_check": "Against seven measured couplings of Zn, Ga and O in crystalline oxides and hydroxides, r²SCAN's median miss was 20%, which misses our bar of 15%, LAK's 20% and HSE06's 18%. r²SCAN's were 20 to 26% too small at three Ga, 43% at the one Zn, and up to 17% too large at three O. With semicore potentials, which we tried afterwards, its median miss was 18%. We found none at In or H, or in a film.", "series": "Quadrupole couplings: added H atoms in amorphous In₂O₃", "cell": {"name": "cell 4, site 148", "atoms_with_no_defect": "In72 O108", "side_Å": 13.44, "film's_density_g/cm³": 6.77}, "charge": "−1", "hydrogen_is": "a hydroxyl", "atoms_within_4_Å_of_the_defect_or_described_below,_by_their_numbers_in_this_cell,_xyz_in_Å": "H 180: 0.00 0.00 0.00; O 142: -0.54 -0.74 0.38; O 148: 1.29 1.27 -0.21; O 79: 1.19 -1.58 -1.73; In 13: 0.86 -2.49 0.23; In 63: -2.24 0.53 1.40; O 173: -2.20 1.57 -0.38; In 27: -2.02 -1.74 -0.90; O 86: -0.67 1.63 2.25; In 36: 2.68 0.05 -1.09; In 23: 1.16 2.25 1.59; O 176: 2.71 -1.51 0.37; O 73: -1.56 -0.75 -2.73; In 50: -2.13 1.35 -2.48; O 165: -0.44 2.57 -2.44; O 112: -3.21 -1.30 0.91; O 81: -1.10 -3.46 -0.18; In 5: 1.54 3.01 -1.44; O 151: 1.74 0.94 3.14; O 108: 0.43 3.85 0.24; O 90: -1.92 -0.53 3.34; O 146: 2.36 1.46 -2.79; In 16: -1.67 3.59 -0.52; In 21: -4.84 1.45 -2.83", "about_this_form": ["Its H is bonded as at charge +1, and metals nearby trap the two further electrons. Except in Ga-rich films with no In, such forms nearly always lie over their site's form at +1 in HSE06, even with the Fermi level at the conduction edge.", "The film doesn't go back once this defect is undone, so its changes include a lasting rearrangement."], "nuclei": [{"nucleus": "²H of atom 180", "is": "a hydroxyl's H", "neighbours_(and_how_many_O_each_metal_has)": "nearest O at 0.990 and 1.82 Å; its O has In at 2.20 Å (5 O), In at 2.24 Å (6 O), In at 2.35 Å (6 O)", "C_Q_MHz": {"r²SCAN": 0.22, "LAK": 0.219, "HSE06": 0.221}, "η": {"r²SCAN": 0.05, "LAK": 0.05, "HSE06": 0.05}}, {"nucleus": "¹⁷O of atom 142", "is": "a hydroxyl's O", "neighbours_(and_how_many_O_each_metal_has)": "In at 2.20 Å (5 O), In at 2.24 Å (6 O), In at 2.35 Å (6 O); H at 0.990 Å", "from_the_defect_Å": 0.99, "in_the_perfect_film": "In at 2.08 Å (6 O), In at 2.15 Å (5 O), In at 2.22 Å (6 O), In at 2.25 Å (6 O)", "moved_from_there_Å": 0.27, "in_the_perfect_film_in_r²SCAN": {"C_Q_MHz": -2.35, "η": 0.4}, "C_Q_MHz": {"r²SCAN": -4.68, "LAK": -4.94, "HSE06": -4.69}, "η": {"r²SCAN": 0.44, "LAK": 0.39, "HSE06": 0.47}}, {"nucleus": "¹¹⁵In of atom 21", "is": "a metal with a share of the trapped electrons", "neighbours": "O at 2.01, 2.15 and 2.17 Å; nearest metal In at 2.73 Å", "from_the_defect_Å": 5.79, "in_the_perfect_film": "O at 2.03, 2.08, 2.24, 2.31 and 2.40 Å; nearest metal In at 3.23 Å", "moved_from_there_Å": 0.69, "s_electrons_gained_in_r²SCAN": 0.14, "in_the_perfect_film_in_r²SCAN": {"C_Q_MHz": -309, "η": 0.92}, "C_Q_MHz": {"r²SCAN": 342, "LAK": 347, "HSE06": 363}, "η": {"r²SCAN": 0.98, "LAK": 0.97, "HSE06": 0.98}}, {"nucleus": "¹¹⁵In of atom 50", "is": "a metal with a share of the trapped electrons", "neighbours": "O at 2.08, 2.11, 2.19 and 2.45 Å; nearest metal In at 2.73 Å", "from_the_defect_Å": 3.54, "in_the_perfect_film": "O at 2.07, 2.08, 2.22, 2.23, 2.23 and 2.47 Å; nearest metal In at 3.01 Å", "moved_from_there_Å": 2.3, "s_electrons_gained_in_r²SCAN": 0.13, "in_the_perfect_film_in_r²SCAN": {"C_Q_MHz": -296, "η": 0.62}, "C_Q_MHz": {"r²SCAN": -292, "LAK": -305, "HSE06": -311}, "η": {"r²SCAN": 0.48, "LAK": 0.44, "HSE06": 0.47}}], "other_atoms_within_4_Å": {"columns": "the atom (and its neighbours), its distance from the defect in Å, C_Q in MHz in the perfect film in r²SCAN, the same here in r²SCAN, LAK and HSE06, and η here in r²SCAN", "rows": ["O 148 (In3, was In4) 1.82 1.89 -2.53 -2.24 -2.76 0.74", "O 79 (In4) 2.63 2.32 -2.58 -2.34 -2.73 0.53", "In 13 (6 O) 2.64 155 173 172 182 0.78", "In 63 (6 O) 2.69 182 153 152 160 0.17", "O 173 (In3, was In4) 2.73 -2.74 5.58 5.09 5.86 0.39", "In 27 (5 O) 2.82 -239 210 208 220 0.38", "O 86 (In4) 2.85 2.05 1.53 1.43 1.64 0.36", "In 36 (6 O) 2.90 -173 189 186 199 0.95", "In 23 (5 O, was 6 O) 2.99 226 185 183 194 0.26", "O 176 (In3) 3.13 3.66 3.97 3.59 4.23 0.28", "O 73 (In4) 3.23 -2.79 3.53 3.24 3.77 0.58", "O 165 (In4) 3.57 3.41 4.36 3.98 4.66 0.11", "O 112 (In4) 3.58 1.88 1.96 1.66 2.21 0.27", "O 81 (In4) 3.64 -1.85 -2.25 -2.12 -2.39 0.44", "In 5 (6 O) 3.67 120 -97 -95 101 0.97", "O 151 (In3) 3.71 5.57 -4.31 -4.02 -4.57 0.80", "O 108 (In4) 3.88 -3.52 -2.04 -1.86 -2.20 0.62", "O 90 (In4) 3.88 -3.15 -3.19 -2.91 -3.37 0.26", "O 146 (In4) 3.93 2.93 2.75 2.53 2.99 0.72", "In 16 (6 O) 3.99 -142 -189 -188 -202 0.39"]}, "run_times": ["r²SCAN ground state, with core levels and field gradients, in VASP, 2 runs (180 to 181 atoms): 484 to 721 s each on 16 vCPUs (AMD EPYC, Intel Xeon).", "LAK ground state, with core levels and field gradients, in VASP (181 atoms): 1,107 s on 16 vCPUs (AMD EPYC).", "HSE06 ground state, with core levels and field gradients, in VASP (181 atoms): 3,353 s on 16 vCPUs (AMD EPYC)."]}